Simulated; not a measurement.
{"formula": "NH4CH2O2N", "space_group": "Ibam", "property": "effective masses", "method": {"name": "r²SCAN+rVV10 without spin–orbit coupling or phonons, as the bare bands' conductivity masses, averaged over each edge's carriers at 300 K", "program": "The DFT code and BoltzTraP2 26.3.1"}, "notes": ["A carrier's mass is the harmonic mean over directions.", "The distance to the next band is the least at one k-point, among the states within 0.1 eV of the edge.", "Coordinates of k are in the reciprocal axes of the conventional cell.", "The remaining notes are on the crystal's structure and ground state.", "In a crystal of molecules, the gap in r²SCAN+rVV10 was typically 35 to 45% narrower than by G₀W₀ in our tests."], "caution": "Some of these results are doubtful; see the notes after them.", "values": {"electron_mass_mₑ": 0.66, "electron_masses_by_direction_mₑ": {"along b": 0.62, "along a": 0.63, "along c": 0.73}, "electron_density_of_states_mass_mₑ": 0.65, "effective_density_of_conduction_states_at_300_K_per_cm3": 1.3e+19, "conduction_bottom_at": "Γ", "distance_to_the_next_conduction_band_eV": 1.02, "hole_mass_mₑ": 11, "hole_masses_by_direction_mₑ": {"along b": 4.9, "along a": 27, "along c": 28}, "hole_density_of_states_mass_mₑ": 18, "effective_density_of_valence_states_at_300_K_per_cm3": 1.9e+21, "valence_top_at": "zone-boundary point k = (0.5, 0.5, 0)", "distance_to_the_next_valence_band_eV": 0.0}, "structure": {"cell": {"a": 9.282, "b": 9.738, "c": 7.429}, "sites": [["C", "8j", 0.0289, 0.2225, 0], ["H", "8j", 0.1034, 0.9473, 0], ["H", "8j", 0.1914, 0.7863, 0], ["H", "16k", 0.1222, 0.4439, 0.1611], ["H", "16k", 0.2499, 0.0661, 0.177], ["O", "8j", 0.0272, 0.3531, 0], ["O", "8j", 0.1447, 0.151, 0], ["N", "8f", 0.314, 0, 0.25], ["N", "8j", 0.0995, 0.8433, 0]], "relaxed_in": "r²SCAN+rVV10", "starting_structure": "a calculated one from the Materials Project"}, "ground_state": {"method": "r²SCAN+rVV10", "program": "dft", "energy_above_hull_meV_per_atom": 0, "magnetic_order": "none"}, "notes_on_the_results": {"on_the_method": {"known_error": "We have no test on crystals of molecules or on bands as narrow as its holes', whose masses depend strongly on the functional, and whose real carriers often hop as small polarons."}}, "run_times": {"this_property": ["r²SCAN+rVV10 single point with band energies, 5 runs (44 atoms, 3×3×3 k-mesh): from 8 s (bands at 38 k-points) to 20 s (bands at 320 k-points) on 16 vCPUs (AMD EPYC), summing to 73 s.", "BoltzTraP2, band interpolation and Boltzmann transport (44 atoms, 9 bands, 400 irreducible k-points): 8 s on 4 vCPUs (AMD EPYC).", "Together these used 20 vCPU-minutes."]}}